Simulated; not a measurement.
{"formula": "Sr2CoTiO6", "space_group": "Fm-3m", "property": "Bader charges", "method": {"name": "r²SCAN+U (U = 2.3 eV on Co and 1.4 eV on Ti), with Bader's analysis of the density", "program": "our DFT code", "known_error": "In our tests on over 100 crystals, our DFT code's and VASP's mean charges of an element differed by 0.01 e in the median, and by about 0.3 e at most, in perchlorates, where our DFT code's match a calculation with all the electrons."}, "notes": ["A Bader charge is not an oxidation state: in a salt it's usually smaller, and in an alloy it also counts how the atoms share the space.", "Our own script averages the atoms' charges, and gives any maximum of the density on a bond between two like atoms of a non-metal or metalloid to those atoms.", "The remaining notes are on the crystal's structure and ground state.", "In our tests on oxides, the gap in r²SCAN with a U missed measured ones by 0.5 eV on average, and was about as often too wide as too narrow.", "r²SCAN+U can choose the wrong magnetic order, or give one to a crystal that really has none."], "values": {"mean_charges_e": {"Sr": 1.62, "Co": 1.73, "Ti": 2.34, "O": -1.22}, "mean_basin_volumes_Å3": {"Sr": 14.8, "Co": 6.5, "Ti": 6.7, "O": 11.6}}, "structure": {"cell": {"a": 7.657}, "sites": [["Sr", "8c", 0.25, 0.25, 0.25], ["Co", "4a", 0, 0, 0], ["Ti", "4b", 0.5, 0.5, 0.5], ["O", "24e", 0.2455, 0, 0]], "relaxed_in": "r²SCAN+U (U = 2.3 eV on Co and 1.4 eV on Ti)", "starting_structure": "a calculated one from the Alexandria database"}, "ground_state": {"method": "r²SCAN+U", "program": "our DFT code", "energy_above_hull_meV_per_atom": 39, "magnetic_order": "antiferromagnetic"}, "run_times": {"this_property": ["Our DFT code, r²SCAN+U single point with Bader charges (20 atoms, 256 k-points, spin-polarised): 35 s on 16 vCPUs (AMD EPYC)."]}}